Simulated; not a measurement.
{"formula": "KMgMnBr6", "space_group": "P-31c", "property": "magnetocrystalline anisotropy and orbital moments", "method": {"name": "r²SCAN with spin–orbit coupling, by second variation with a local stand-in for r²SCAN's exchange–correlation kernel in the spins' response", "program": "dft", "known_error": "On 20 ferromagnetic metals in our tests, given their measured structures and orders, it had the measured easy direction for 15 and the anisotropy constant within a factor of two for 10, but another order can reverse its sign."}, "notes": ["These values belong to the calculated collinear order, which may well not be the real one, and another order would have others.", "The finest k-mesh has 600 points, with 294 empty bands and a smearing of 0.1 eV.", "The remaining notes are on the crystal's structure and ground state.", "r²SCAN+U+rVV10 can choose the wrong magnetic order, or give one to a crystal that really has none."], "caution": "The crystal's structure or ground state is in some doubt; see the notes after the results.", "structure": {"cell": {"a": 6.771, "c": 14.011}, "sites": [["K", "2b", 0, 0, 0], ["Mg", "2c", "1/3", "2/3", 0.25], ["Mn", "2d", "2/3", "1/3", 0.25], ["Br", "12i", 0.0066, 0.3776, 0.6413]], "relaxed_in": "r²SCAN+U+rVV10 (U = 1.7 eV on Mn)", "starting_structure": "a calculated one from the Alexandria database"}, "values": {"anisotropy_constant_MJ_per_m3": null}, "ground_state": {"method": "r²SCAN+U+rVV10", "program": "dft", "energy_above_hull_meV_per_atom": 77, "magnetic_order": "ferromagnetic", "kind_of_order_is_decided_in_this_method": false}, "notes_on_the_results": {"notes": ["None of the figures below is given as a value, since it is an oxide or a halide that comes out as a metal, which is often false and then spoils the anisotropy.", "Spin–orbit coupling is added to the collinear state by second variation. In r²SCAN the spin moments within atomic spheres are Mn 3.99 μB. This calculation leaves out the U, so its moments and gap differ from the ground state's. The net spin moment gives μ₀M = 0.17 T.", "The easy axis comes out as c. Spins at right angles to it, along [1 −1 0], cost 0.52 meV per magnetic atom more, so K = 0.302 MJ/m³, to within about 0.023 from the k-points and their smearing.", "Orbital moments within atomic spheres, in second variation, with the spins along c and then along [1 −1 0], and positive where parallel to the atom's spin: Mn 0.030 and 0.024; Br 0.011 and 0.007 μB.", "The remaining notes are on the crystal's structure and ground state.", "The magnetic order is undecided, since the lowest states are too close to rank with confidence.", "The Mn ions lie on a symmetry axis and, by a rough count from the net moment, may have their d level partly filled. Uniform strains that split it led to no clearly lower state, but no run started from a Jahn–Teller distortion that alternates from ion to ion. So r²SCAN+U+rVV10 could have missed a gap that needs such a distortion, or an order of the orbitals or charges.", "The crystal comes out as a metal with its U, which suits insulators: a U favours moments, and an order of charges or orbitals that would open a gap can be missed."]}, "run_times": {"this_property": ["r²SCAN single point with force-theorem magnetic anisotropy, 2 runs (18 atoms, 75 k-points, spin-polarised): 1.9 min and 8.1 min (600-point k-mesh for the non-self-consistent bands) on 16 vCPUs (Intel Xeon).", "pymatgen, Ewald sums of magnetic dipoles: 1 s on 4 vCPUs (AMD EPYC).", "Together these used 2.7 vCPU-hours."]}}